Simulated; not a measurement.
{"formula": "NaCaB5O9", "space_group": "P2_1/c", "property": "Bader charges", "method": {"name": "r²SCAN, with Bader's analysis of the density", "program": "our DFT code", "known_error": "In our tests on over 100 crystals, our DFT code's and VASP's mean charges of an element differed by 0.01 e in the median, and by about 0.3 e at most, in perchlorates, where our DFT code's match a calculation with all the electrons."}, "notes": ["A Bader charge is not an oxidation state: in a salt it's usually smaller, and in an alloy it also counts how the atoms share the space.", "Our own script averages the atoms' charges, and gives any maximum of the density on a bond between two like atoms of a non-metal or metalloid to those atoms.", "The remaining notes are on the crystal's structure and ground state.", "The gap in r²SCAN is typically 20 to 30% too narrow, by our tests."], "values": {"mean_charges_e": {"Na": 0.9, "Ca": 1.68, "B": 2.43, "O": -1.63}, "mean_basin_volumes_Å3": {"Na": 8.4, "Ca": 12.7, "B": 1.4, "O": 15.1}}, "structure": {"cell": {"a": 6.429, "b": 13.825, "c": 7.821, "beta": 108.91}, "sites": [["Na", "4e", 0.0268, 0.0891, 0.3428], ["Ca", "4e", 0.3997, 0.7378, 0.4292], ["B", "4e", 0.0695, 0.1411, 0.8781], ["B", "4e", 0.0928, 0.2457, 0.6277], ["B", "4e", 0.2725, 0.546, 0.7303], ["B", "4e", 0.3532, 0.1097, 0.7392], ["B", "4e", 0.4151, 0.5622, 0.1691], ["O", "4e", 0.0172, 0.7208, 0.7561], ["O", "4e", 0.0252, 0.1694, 0.0418], ["O", "4e", 0.054, 0.5534, 0.6911], ["O", "4e", 0.2558, 0.1886, 0.602], ["O", "4e", 0.2768, 0.0155, 0.659], ["O", "4e", 0.3027, 0.1291, 0.9029], ["O", "4e", 0.3429, 0.654, 0.1482], ["O", "4e", 0.3621, 0.0426, 0.2952], ["O", "4e", 0.4055, 0.6222, 0.7185]], "relaxed_in": "r²SCAN", "starting_structure": "a calculated one from the Open Quantum Materials Database"}, "ground_state": {"method": "r²SCAN", "program": "our DFT code", "energy_above_hull_meV_per_atom": 2, "magnetic_order": "none"}, "run_times": {"this_property": ["Our DFT code, r²SCAN single point with Bader charges (64 atoms, 60 k-points): 62 s on 16 vCPUs (AMD EPYC)."]}}